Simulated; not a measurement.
{"formula": "Y3P2Se", "space_group": "Immm", "property": "optical response and colour of a metal", "method": {"name": "r²SCAN", "program": "dft", "known_error": "In our tests on 21 metals, its reflectance near 633 nm missed the measured one by 4 percentage points in the median, but by 19 to 28 in copper, TiN and AuAl₂, and in an earlier test by 38 in VN."}, "notes": ["The spectrum is that of independent particles, without local fields or spin–orbit coupling. The free electrons' damping isn't calculated, but taken as 0.1 eV. The transitions between bands are smeared by 0.1 eV, and their lifetimes, which would smooth peaks and dips, are left out.", "A reflectance is a flat surface's at normal incidence, and the colour is that of its mirror reflection in daylight. They and ε are means over polarisations. The film is free-standing and has that mean ε, and the sunlight is AM1.5G. The sphere is far smaller than the wavelength, and a value for a range is a mean over photon energy.", "The lowest plasmon is taken as the first energy at which ε₁ rises through zero with an ε₂ under 2, or under 5 if that zero is sharp. The strongest peak of energy loss can lie far higher."], "values": {"unscreened_plasma_energy_of_free_electrons_eV": 4.33, "least_unscreened_plasma_energy_over_polarisations_eV": 4.2, "polarisation_of_plasmon_and_onset": "none, as they are those of the mean ε", "lowest_plasmon_eV": 1.44, "interband_onset_eV": null, "width_of_clear_window_above_plasmon_eV": 0.46, "reflectance_percent": {"450 nm": 30, "550 nm": 26, "633 nm": 22, "650 nm": 20}, "permittivity_at_633_nm": {"ε1": 7.4, "ε2": 2.0}, "interband_ε2": {"0.5 eV": 1.7, "0.75 eV": 1.2, "1 eV": 0.69, "1.25 eV": 0.41, "1.5 eV": 0.3, "2 eV": 2.4, "3 eV": 7.4, "5 eV": 8.9}, "colour_CIELAB": {"L*": 58, "a*": 0, "b*": -6, "C*": 6}, "sunlight_absorbed_by_an_opaque_piece_percent": 59, "daylight_through_a_10_nm_film_percent": 62, "width_of_hyperbolic_range_eV": 0.0, "absorption_of_a_small_sphere_in_water_um2_per_um3": {"400 to 700 nm": 7.9, "700 to 1350 nm": 20}, "mean_interband_ε2_from_800_to_2500_nm": 0.8}, "structure": {"cell": {"a": 4.025, "b": 5.699, "c": 12.135}, "sites": [["Y", "2a", 0, 0, 0], ["Y", "4i", 0, 0, 0.3231], ["P", "4j", 0.5, 0, 0.1643], ["Se", "2d", 0.5, 0, 0.5]], "relaxed_in": "r²SCAN", "starting_structure": "a calculated one from the Open Quantum Materials Database"}, "ground_state": {"method": "r²SCAN", "program": "dft", "energy_above_hull_meV_per_atom": 0, "magnetic_order": "none"}, "notes_on_the_results": {"notes": ["The free electrons' plasma energy is 4.33 eV (4.3 along a, 4.5 along b and 4.2 along c). With the transitions between bands, the lowest plasmon lies at 1.44 eV, where the mean ε₁ rises through zero and ε₂, with the free electrons' part, is 0.94. By axis, the lowest plasmons are: 1.45 eV along a, 1.45 eV along b and 1.42 eV along c.", "Up to 8 eV, the mean ε₂ of the transitions between bands has a local peak of 9.1 at 4.9 eV. It is already over 1 at 0.3 eV, the lowest energy that is looked at, so no onset is given. But it falls under 1 higher up. Counting only energies below 5 eV, it stays there longest from 0.84 eV, and that stretch ends at 1.90 eV. It stays under 1 from the plasmon up to 1.90 eV, which is a clear window of 0.46 eV.", "At 633 nm, depending on the polarisation, it reflects 24% along a, 22% along b and 21% along c, a contrast of 2 points by the unrounded values.", "Between 0.5 and 5 eV, a small sphere of it in water absorbs with its most prominent peak at 1.26 eV, where its cross-section for each volume is 103 μm² per μm³ and ε is −3.6 + 1.0i for the polarisation that absorbs most. The sphere's plasmon needs ε₁ near −3.5 and a small ε₂.", "From 7.12 eV to 7.54 eV, ε₁ is negative for one polarisation and positive for another, and that is the widest of several such stretches. But to count as hyperbolic it has to be larger in size than ε₂ in both, and no such range is 0.05 eV wide. Within that stretch it comes nearest at 7.28 eV, where ε is −1.6 + 6.2i along a, 0.72 + 6.4i along b and −0.40 + 6.7i along c."]}, "run_times": {"this_property": ["r²SCAN single point with independent-particle optics (6 atoms, 480 k-points, 240-point k-mesh for the optics, 86 bands, k·p interpolation between the k-points): 53 s on 4 vCPUs (AMD EPYC)."]}}